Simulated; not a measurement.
{"formula": "BaPbSi3O9", "space_group": "P-6c2", "property": "relaxed structure and formation energy", "method": {"name": "r²SCAN", "program": "our DFT code", "known_error": "On oxides and halides in our tests, it missed measured formation enthalpies by 0.07 eV per atom and volumes by 1% on average. Its competing phases and elements may have used any of our builds. Put on one zero, their energies agreed within 0.13 meV per atom in nine of ten, but about one magnetic run in fifty ended in another state."}, "notes": ["A learned potential took the relaxation's first steps, and DFT finished it. No distortion of lower symmetry was looked for, except any that an order of spins or orbitals brings, so the crystal may be unstable against one.", "The values with spin–orbit coupling rest on a further run, with no atom moved. All the others leave it out. In our tests on six compounds, our DFT code and VASP differed by 0.01 eV per atom on average in the coupling's effect on the formation energy.", "The hull is built from a list of measured and predicted phases of these elements, in the same method. Most of those were relaxed by a learned potential and then loosely by DFT, which in a few left the potential's cell as it was.", "Without spin–orbit coupling, which lowers free atoms of Tl, Pb, Bi and Po, the cohesive energy is too high.", "A label such as O1 counts that element's sites, in the structure's order.", "The formation energy is relative to bcc Ba, fcc Pb, diamond Si and O₂ molecules.", "Our list of phases has no other structure of this formula, so none was compared.", "The gap in r²SCAN is typically 20 to 30% too narrow, by our tests."], "values": {"formation_energy_eV_per_atom": -2.672, "energy_above_hull_meV_per_atom": 0, "cohesive_energy_eV_per_atom": 5.85, "band_gap_eV": 3.07, "gap_is_direct": false, "least_direct_gap_eV": 3.23, "density_g_per_cm3": 4.68, "volume_Å3_per_atom": 14.53, "magnetic_order": "none", "formation_energy_with_spin_orbit_eV_per_atom": -2.652, "band_gap_with_spin_orbit_eV": 3.09, "least_direct_gap_with_spin_orbit_eV": 3.25, "dimensions_of_bonding": 3, "is_polar": false, "nearest_neighbours_Å": {"Si–O": 1.61, "Pb–O": 2.14, "Ba–O": 2.75}, "neighbours": {"Ba": "6 O at 2.75 Å [6 more O at 3.58 Å]", "Pb": "6 O at 2.14 Å [PbO₆ octahedron, angles 83 to 93°]", "Si": "4 O (2 at 1.61, 1 at 1.64 and 1 at 1.65 Å) [SiO₄ tetrahedron, angles 105 to 113°]", "O1": "2 Si at 1.64 and 1.65 Å (132° apart)", "O2": "1 Si at 1.61 Å, 1 Pb at 2.14 Å (Si–O–Pb 133°) and 1 Ba at 2.75 Å"}, "shortest_distances_of_other_pairs_Å": {"Si–Si": 3.0, "Pb–Si": 3.46, "Ba–Si": 3.82, "Ba–Pb": 3.95}, "lowest_mixture_of_other_formulas": [{"formula": "BaSi2O5", "space_group": "Pnma", "share_of_atoms": 0.571, "formation_energy_eV_per_atom": -3.175, "structure_is_from": "the Materials Project"}, {"formula": "PbO2", "space_group": "P4_2/mnm", "share_of_atoms": 0.214, "formation_energy_eV_per_atom": -0.964, "structure_is_from": "the Materials Project"}, {"formula": "SiO2", "space_group": "P3_221", "share_of_atoms": 0.214, "formation_energy_eV_per_atom": -3.021, "structure_is_from": "the Materials Project"}], "energy_above_that_mixture_meV_per_atom": -3}, "structure": {"cell": {"a": 6.845, "c": 10.026}, "sites": [["Ba", "2a", 0, 0, 0], ["Pb", "2c", "1/3", "2/3", 0], ["Si", "6k", 0.4458, 0.0569, 0.25], ["O", "6k", 0.423, 0.2852, 0.25], ["O", "12l", 0.0775, 0.3965, 0.116]], "relaxed_in": "r²SCAN", "before_relaxation": {"source": "a guess, made by putting other elements into another crystal's structure, and relaxing or resizing it with learned potentials", "space_group": "P-6c2", "cell": {"a": 6.848, "c": 10.03}, "sites": [["Ba", "2a", 0, 0, 0], ["Pb", "2c", "1/3", "2/3", 0], ["Si", "6k", 0.4453, 0.0566, 0.25], ["O", "6k", 0.423, 0.2854, 0.25], ["O", "12l", 0.0777, 0.3963, 0.1161]]}}, "notes_on_the_results": {"notes": ["Through its 6 O, Ba shares edges with 3 Pb, and corners with 6 Si. Through its 6 O, Pb shares edges with 3 Ba, and corners with 6 Si. Through its 4 O, Si shares corners with 2 Ba, 2 Pb and 2 Si (Si–O–Si 132°).", "The relaxed crystal is itself among the listed phases, one built by analogy with a form of BaSnSi₃O₉.", "No moments survive from a start with parallel spins.", "The band gap is indirect, from K to Γ. The least direct gap lies at Γ."]}, "run_times": {"relaxation_and_ground_state": ["The learned potential PET-MAD, first guess at the structure, which DFT may not use (28 atoms): 10 s on 4 vCPUs (AMD EPYC).", "Our DFT code, r²SCAN single point, 3 runs (28 atoms): from 8 s (18 k-points) to 52 s (48 k-points, spin-polarised) on 4 vCPUs, summing to 94 s.", "Our DFT code, r²SCAN relaxation (28 atoms, 48 k-points, 4 steps): 6 s on 16 vCPUs (AMD EPYC).", "Our DFT code, r²SCAN single point with band energies (28 atoms, 48 k-points, bands at 22 k-points): 16 s on 16 vCPUs (Intel Xeon).", "Our DFT code, r²SCAN single point with band energies (28 atoms, 48 k-points, bands at 11 k-points): 34 s on 4 vCPUs (Intel Xeon).", "Our DFT code, r²SCAN+SOC single point with band energies (28 atoms, 18 k-points, bands at 9 k-points): 18 s on 16 vCPUs (Intel Xeon).", "Together these used 20 vCPU-minutes."]}}